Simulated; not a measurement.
{"formula": "LaCu4Zn", "space_group": "F-43m", "property": "Bader charges", "method": {"name": "r²SCAN, with Bader's analysis of the density", "program": "our DFT code", "known_error": "In our tests on over 100 crystals, our DFT code's and VASP's mean charges of an element differed by 0.01 e in the median, and by about 0.3 e at most, in perchlorates, where our DFT code's match a calculation with all the electrons."}, "notes": ["A Bader charge is not an oxidation state: in a salt it's usually smaller, and in an alloy it also counts how the atoms share the space.", "Our own script averages the atoms' charges, and gives any maximum of the density on a bond between two like atoms of a non-metal or metalloid to those atoms.", "Electrons between the atoms, as in an electride, count as an atom's unless the density has a maximum there."], "structure": {"cell": {"a": 7.214}, "sites": [["La", "4a", 0, 0, 0], ["Cu", "16e", 0.6225, 0.6225, 0.6225], ["Zn", "4c", 0.25, 0.25, 0.25]], "relaxed_in": "r²SCAN", "starting_structure": "a calculated one from the Alexandria database"}, "values": {"mean_charges_e": {"La": 1.36, "Cu": -0.31, "Zn": -0.1}, "mean_basin_volumes_Å3": {"La": 19.6, "Cu": 14.4, "Zn": 16.7}}, "ground_state": {"method": "r²SCAN", "program": "our DFT code", "energy_above_hull_meV_per_atom": 47, "magnetic_order": "none"}, "run_times": {"this_property": ["Our DFT code, r²SCAN single point with Bader charges (6 atoms, 1,024 k-points): 13 s on 4 vCPUs (AMD EPYC)."]}}